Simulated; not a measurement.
{"formula": "Sr2MgBiSb", "space_group": "Cmc2_1", "property": "phonon spectrum", "method": {"name": "harmonic phonons by finite displacements in r²SCAN+rVV10", "program": "The DFT code for the forces and phonopy 4.13 for the interpolation, with our own scripts for the force constants and sums", "known_error": "In our tests of r²SCAN on insulators without moments, the highest optical frequency at Γ, without any longitudinal shift, was typically 1.3% from the measured one (91 crystals) and the entropy at 298 K 1.2% (62), with nine in ten within about 6 and 4%, but one soft polar mode was 30% too low."}, "notes": ["The force constants are from frozen waves at 6 distinct wavevectors, on a superlattice that is at least 9 Å across.", "The LO–TO splitting is from Born charges and ε∞ found by perturbation theory with r²SCAN.", "The optical frequencies at Γ are without the shift of the longitudinal modes.", "On a superlattice under 10 Å across the displacements may be off by 5% or more, since it has few of the long waves on which they rest.", "The sums over the modes are given whether or not the crystal survives to each temperature, and leave out anharmonicity and thermal expansion.", "An instability between the calculated wavevectors could be missed, as could a weak one to a uniform strain.", "The Debye temperature is that of a Debye spectrum with the same mean frequency, and can lie far from the usual one, which rests on the sound waves.", "The dispersion's lines are in the reciprocal axes of the conventional cell, and run from Γ up to the wave that doubles the primitive cell. A point with * is interpolated, which is least sure for the lowest branches, and can make a real mode imaginary. At ζ = 0 the longitudinal modes have their shift for that direction. On a superlattice under 10 Å across, a low mode with * can be off by half or more, as one was in our test of HfVGe.", "Wavevectors q are in the reciprocal axes of the conventional cell. After ≡ comes the shortest equivalent one.", "The vibrations are calculated without spin–orbit coupling, which can shift them with such heavy atoms.", "The remaining notes are on the crystal's structure and ground state.", "Without spin–orbit coupling, the gap in r²SCAN+rVV10 of a compound of Pb, Bi or Po can be far wider than the real one, as it is in PbTe and Bi₂Te₃.", "With spin–orbit coupling a gap in r²SCAN+rVV10 is usually too narrow, so it needn't be nearer the real one than the gap without."], "structure": {"cell": {"a": 4.802, "b": 17.878, "c": 8.069}, "sites": [["Sr", "4a", 0, 0.0297, 0], ["Sr", "4a", 0, 0.2056, 0.3367], ["Mg", "4a", 0, 0.4046, 0.1571], ["Bi", "4a", 0, 0.4336, 0.7879], ["Sb", "4a", 0, 0.1708, 0.7431]], "relaxed_in": "r²SCAN+rVV10", "starting_structure": "a calculated one from the Open Quantum Materials Database"}, "values": {"has_imaginary_modes": false, "highest_frequency_cm-1": 268, "optical_frequencies_at_gamma_cm-1": [49, 63, 63, 67, 73, 79, 79, 80, 91, 93, 94, 102, 102, 107, 114, 119, 123, 124, 125, 127, 136, 159, 191, 234, 239, 250, 251], "highest_longitudinal_frequency_at_gamma_cm-1": 264, "frequencies_at_zone_boundary_cm-1": {"q = (1, 0, 1/2) ≡ (0, 1, 1/2)": [25, 25, 54, 54, 60, 60, 65, 65, 70, 70, 80, 80, 104, 104, 107, 107, 110, 110, 115, 115, 124, 124, 138, 138, 181, 181, 242, 242, 251, 251], "q = (0, 0, 1/2)": [25, 25, 44, 44, 45, 45, 66, 66, 77, 77, 91, 91, 100, 100, 100, 100, 111, 111, 118, 118, 126, 126, 138, 138, 183, 183, 242, 242, 251, 251], "q = (1, 0, 0) ≡ (0, 1, 0)": [26, 38, 46, 49, 52, 62, 67, 68, 74, 78, 84, 84, 87, 96, 104, 105, 110, 114, 119, 120, 120, 124, 139, 147, 163, 188, 240, 240, 251, 251], "q = (1/2, 1/2, 1/2)": [33, 33, 56, 56, 65, 65, 70, 70, 79, 79, 89, 89, 104, 104, 108, 108, 114, 114, 120, 120, 127, 127, 132, 132, 178, 178, 227, 227, 265, 265], "q = (1/2, 1/2, 0)": [48, 55, 57, 62, 62, 68, 70, 74, 77, 79, 81, 94, 99, 101, 103, 105, 106, 114, 121, 122, 125, 126, 133, 136, 168, 184, 219, 232, 259, 268]}, "dispersion_cm-1": {"(ζ, 0, 0)": {"ζ = 0": [0, 0, 0, 49, 63, 63, 67, 74, 79, 79, 80, 91, 93, 94, 102, 102, 107, 114, 119, 123, 125, 127, 136, 145, 159, 191, 234, 239, 251, 264], "ζ = 1/2*": [51, 52, 57, 60, 64, 69, 70, 72, 77, 80, 83, 94, 96, 100, 103, 106, 107, 117, 118, 122, 125, 127, 133, 136, 168, 184, 219, 232, 259, 268], "ζ = 1": [26, 38, 46, 49, 52, 62, 67, 68, 74, 78, 84, 84, 87, 96, 104, 105, 110, 114, 119, 120, 120, 124, 139, 147, 163, 188, 240, 240, 251, 251]}, "(0, ζ, 0)": {"ζ = 0": [0, 0, 0, 49, 63, 63, 67, 73, 79, 79, 80, 91, 94, 99, 102, 102, 107, 114, 119, 123, 123, 125, 134, 151, 159, 191, 239, 240, 250, 251], "ζ = 1/2*": [16, 22, 30, 53, 56, 63, 66, 72, 75, 80, 83, 87, 90, 98, 103, 106, 108, 114, 120, 121, 122, 124, 137, 149, 161, 189, 240, 240, 250, 251], "ζ = 1": [26, 38, 46, 49, 52, 62, 67, 68, 74, 78, 84, 84, 87, 96, 104, 105, 110, 114, 119, 120, 120, 124, 139, 147, 163, 188, 240, 240, 251, 251]}, "(0, 0, ζ)": {"ζ = 0": [0, 0, 0, 50, 63, 63, 67, 73, 79, 79, 80, 92, 93, 94, 102, 102, 107, 114, 121, 123, 123, 127, 136, 138, 174, 191, 234, 241, 250, 251], "ζ = 1/4*": [16, 23, 24, 45, 52, 58, 60, 74, 77, 79, 87, 92, 94, 100, 100, 101, 112, 113, 116, 122, 123, 128, 136, 138, 177, 188, 238, 242, 250, 251], "ζ = 1/2": [25, 25, 44, 44, 45, 45, 66, 66, 77, 77, 91, 91, 100, 100, 100, 100, 111, 111, 118, 118, 126, 126, 138, 138, 183, 183, 242, 242, 251, 251]}}, "density_of_states": {"bin_width_cm-1": 20, "percent_of_modes": [1, 5, 10, 16, 14, 19, 15, 1, 4, 3, 0, 6, 4, 3]}, "mean_frequency_cm-1": 116, "mean_frequency_by_element_cm-1": {"Sr": 101, "Mg": 209, "Bi": 74, "Sb": 97}, "debye_temperature_of_the_mean_frequency_K": 223, "widest_gap_cm-1": 28, "branch_groups": [{"branches": 24, "range_cm-1": [0, 151], "kinetic_energy_percent": {"Sr": 49, "Bi": 25, "Sb": 24}}, {"branches": 2, "range_cm-1": [159, 191], "kinetic_energy_percent": {"Mg": 83, "Sr": 11}}, {"branches": 2, "range_cm-1": [219, 243], "kinetic_energy_percent": {"Mg": 89}}, {"branches": 2, "range_cm-1": [250, 268], "kinetic_energy_percent": {"Mg": 91}}], "zero_point_energy_meV_per_atom": 21.7, "vibrational_free_energy_meV_per_atom": {"50 K": 20, "100 K": 13, "200 K": -15, "298 K": -54, "600 K": -219, "1000 K": -498}, "vibrational_entropy_J_per_K_mol_atoms": {"50 K": 7.6, "100 K": 18.8, "200 K": 33.8, "298 K": 43.2, "600 K": 60.4, "1000 K": 73.1}, "isochoric_heat_capacity_J_per_K_mol_atoms": {"50 K": 12.2, "100 K": 19.5, "200 K": 23.2, "298 K": 24.1, "600 K": 24.7, "1000 K": 24.9}, "isochoric_specific_heat_at_298_K_J_per_g_K": 0.228, "mean_on_site_force_constant_N_per_m": {"Sr": 59, "Mg": 66, "Bi": 76, "Sb": 82}, "rms_displacement_along_one_axis_at_298_K_Å": {"Sr": 0.125, "Mg": 0.12, "Bi": 0.105, "Sb": 0.119}, "rms_displacement_along_one_axis_at_0_K_Å": {"Sr": 0.048, "Mg": 0.062, "Bi": 0.036, "Sb": 0.043}, "rms_displacement_by_axis_at_298_K_Å": {"Sr": {"a": 0.111, "b": 0.126, "c": 0.137}, "Mg": {"a": 0.105, "b": 0.119, "c": 0.133}, "Bi": {"a": 0.097, "b": 0.111, "c": 0.107}, "Sb": {"a": 0.093, "b": 0.109, "c": 0.148}}}, "ground_state": {"method": "r²SCAN+rVV10", "program": "dft", "energy_above_hull_meV_per_atom": 1, "magnetic_order": "none"}, "notes_on_the_results": {"notes": ["The zone's boundary is listed only where a wave doubles the cell. The softest mode there has 44% of its kinetic energy on Sr, 33% on Sb and 20% on Bi. Sr moves furthest."]}, "run_times": {"this_property": ["r²SCAN+rVV10 single point (10 atoms, 80 k-points): 20 s on 4 vCPUs (AMD EPYC).", "r²SCAN+rVV10 single point, 80 runs: from 10 s (10 atoms, 80 k-points) to 32 s (20 atoms, 40 k-points) on 16 vCPUs (AMD EPYC), summing to 26 min.", "r²SCAN DFPT permittivity and Born charges with their ground state (10 atoms, 80 k-points, further k-points of its own for the field's response): 59 s on 16 vCPUs (AMD EPYC).", "phonopy, phonon spectrum and thermal properties from given force constants (10 atoms): 2 s on 4 vCPUs (Intel Xeon).", "phonopy, phonon density of states from given force constants (10 atoms): 1 s on 4 vCPUs (Intel Xeon).", "phonopy, phonon dispersion from given force constants (10 atoms): 1 s on 4 vCPUs (Intel Xeon).", "Together these used 7.3 vCPU-hours."]}}